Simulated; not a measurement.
{"formula": "Ag2MnCl4", "space_group": "I-42m", "property": "magnetic ordering temperature, exchange couplings and magnons", "method": {"name": "r²SCAN+U+rVV10 (U = 1.7 eV on Mn) fit to collinear orders' energies, with a classical Monte Carlo", "program": "The DFT code and UppASD 6.0.2", "known_error": "On oxides and fluorides with a U it was mostly too low, and came within a quarter of the measured ordering temperature for 7 of 9 in our first test but only 1 of 11 in a second, where it gave 0.1 to 2 times the measured one, and it was far too high for a ferromagnetic iodide."}, "notes": ["These values belong to the calculated collinear order, which may well not be the real one, and another order would have others.", "The couplings are from the energies of collinear orders, with the relaxed crystal held. 12 runs were made, in cells of up to 28 atoms. The k-meshes have 18 to 36 points.", "The model leaves out anisotropy, which can hold a collinear order against a small gain.", "The Curie–Weiss temperature is much rougher than an ordering temperature, and can have the wrong sign where couplings compete.", "A coupling's neighbours are the number of such pairs that an atom of its first site has, on average.", "With the same couplings, quantum spins S would have mean-field and Curie–Weiss temperatures (S + 1)/S times as large as these classical ones.", "With a U the couplings and magnons may still be too strong. Classical spins order too low, which can hide that in the temperature.", "The remaining notes are on the crystal's structure and ground state.", "In our tests on five chlorides and bromides, the gap in r²SCAN with a U was up to 1.5 eV too narrow.", "r²SCAN+U+rVV10 can choose the wrong magnetic order, or give one to a crystal that really has none."], "caution": "Some of these results are doubtful; see the notes after them.", "values": {"neel_temperature_K": null, "mean_field_temperature_K": null, "curie_weiss_temperature_K": -2.6, "model_keeps_the_order": false, "magnon_bandwidth_meV": null, "mean_spins_with_what_they_induce_μB": {"Mn": 5.0}, "chief_couplings": [{"pair": "Mn–Mn", "distance_Å": 5.43, "neighbours": 4, "spins": "half opposed", "J_meV": -0.05}, {"pair": "Mn–Mn", "distance_Å": 7.17, "neighbours": 8, "spins": "half opposed", "J_meV": -0.04}, {"pair": "Mn–Mn", "distance_Å": 7.68, "neighbours": 4, "spins": "opposed", "J_meV": -0.04}]}, "structure": {"cell": {"a": 5.434, "c": 12.108}, "sites": [["Ag", "4d", 0, 0.5, 0.25], ["Mn", "2a", 0, 0, 0], ["Cl", "8i", 0.2577, 0.2577, 0.1087]], "relaxed_in": "r²SCAN+U+rVV10 (U = 1.7 eV on Mn)", "starting_structure": "a calculated one from the Alexandria database"}, "ground_state": {"method": "r²SCAN+U+rVV10", "program": "dft", "energy_above_hull_meV_per_atom": 96, "magnetic_order": "antiferromagnetic", "kind_of_order_is_decided_in_this_method": false}, "notes_on_the_results": {"notes": ["They are fitted to E = −Σ J e·e over pairs of unit vectors, so a positive J favours parallel spins. There are 3 couplings, out to 7.7 Å, which take in those of longer bonds. The fit misses the energies by 0.00 meV per spin, where those energies span 0.42 meV per spin.", "All of one atom's couplings add up to: Mn +0.16 meV. In such a sum each counts as positive where it favours this order. In the model, parallel spins lie 0.41 meV per spin above this order, with the structure held.", "Cooled in UppASD, the model ends in a spiral or canted state, 0.02 meV per spin below this order. That gain is 21.9% of the cooled state's energy. In that state the Mn–Mn pairs at 5.43 Å that are opposed in this order have a mean cosine of +1.00, and the Mn–Mn pairs at 7.17 Å that are parallel in this order have a mean cosine of −0.31.", "In a classical Monte Carlo (UppASD) the cooled state orders at 0.37 K, against 0.76 K in mean field. Since that state isn't the collinear order that was calculated, neither of its temperatures is given as a value.", "The remaining notes are on the crystal's structure and ground state.", "The crystal's relaxation moved far from the starting structure.", "Another structure of this formula, one built by analogy in space group Cmmm, lies 80 meV per atom below the crystal.", "The magnetic order is undecided, since the lowest states are too close to rank with confidence.", "The gap depends on the order: in r²SCAN+U+rVV10 and on the same k-points, another state, with a net moment of 5.0 μB per formula unit, has a gap that is 0.25 eV narrower."]}, "run_times": {"this_property": ["r²SCAN+U+rVV10 single point, 6 runs (14 atoms, spin-polarised): from 30 s (32 k-points) to 60 s (30 k-points) on 4 vCPUs (Intel Xeon), summing to 4.2 min.", "r²SCAN+U+rVV10 single point, 6 runs (28 atoms, spin-polarised): from 17 s to 55 s (both of those: 3×3×3 k-mesh) on 16 vCPUs (Intel Xeon), summing to 3.7 min.", "UppASD, classical Heisenberg Monte Carlo temperature scan with the model's ground state (2 spins and 16 couplings per cell, supercells of some thousands of spins): 30 s on 16 vCPUs (AMD EPYC).", "Together these used 84 vCPU-minutes."]}}